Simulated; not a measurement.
{"formula": "GeS2", "space_group": "Fdd2", "property": "Seebeck coefficient against doping and temperature", "of": {"carriers": "holes"}, "method": {"name": "Boltzmann equation at a constant relaxation time, on r²SCAN's bands with spin–orbit coupling and without rVV10", "program": "The DFT code and BoltzTraP2 26.3.1", "known_error": "In our only tests with gaps over 1 eV in r²SCAN, on three oxides and TiCoSb, whose gaps reach 2.2 eV, it fell short of all 14 measured coefficients, typically by a third. Our checks add no k-points between the lines that a note describes, so a value can occasionally be off by several times what they show, above all where many bands cross near an edge, as in a supercell."}, "notes": ["Each mass is that of one parabolic band with as many holes and the same conductivity or Seebeck coefficient.", "The values without an axis are for grains of all orientations side by side.", "While one sign of carrier conducts, the coefficient depends on how the relaxation time changes with energy, and not on its length. The second set of values has scattering in proportion to the density of states, which in doped crystals missed measurements by more, nearly always falling short, and sometimes had the wrong sign.", "Doping only moves the Fermi level in the static crystal's bands, which is crude at 10²¹ per cm³. Phonon drag and polarons are left out, and whether the crystal can be so doped or so heated isn't calculated.", "The remaining notes are on the crystal's structure and ground state.", "The gap in r²SCAN+rVV10 is typically 20 to 30% too narrow, by our tests."], "caution": "Some of these results are doubtful; see the notes after them.", "structure": {"cell": {"a": 11.761, "b": 22.524, "c": 6.886}, "sites": [["Ge", "8a", 0, 0, 0], ["Ge", "16b", 0.1242, 0.1124, 0.2664], ["S", "16b", 0.0498, 0.4258, 0.3033], ["S", "16b", 0.0596, 0.3716, 0.8174], ["S", "16b", 0.0908, 0.2712, 0.4115]], "relaxed_in": "r²SCAN+rVV10", "starting_structure": "a calculated one from the Materials Project"}, "values": {"net_doping_per_cm3": [1e+18, 1e+19, 1e+20, 1e+21], "seebeck_coefficient_microvolt_per_K": {"300 K": [753, 554, 357, 168], "600 K": [815, 617, 418, 221], "900 K": [847, 648, 450, 251]}, "seebeck_coefficient_with_scattering_by_density_of_states_microvolt_per_K": {"300 K": [712, 514, 318, 144], "600 K": [810, 612, 414, 223], "900 K": [852, 654, 456, 260]}, "seebeck_coefficient_by_axis_microvolt_per_K": {"a": {"300 K": [750, 552, 354, 160], "600 K": [813, 615, 417, 220], "900 K": [852, 654, 456, 259]}, "b": {"300 K": [790, 592, 395, 208], "600 K": [839, 640, 442, 241], "900 K": [855, 657, 458, 257]}, "c": {"300 K": [728, 529, 332, 141], "600 K": [790, 592, 393, 196], "900 K": [826, 627, 429, 231]}}, "conductivity_over_relaxation_time_1e18_per_ohm_m_s": {"300 K": [0.0036, 0.036, 0.35, 3.1], "600 K": [0.0026, 0.026, 0.26, 2.4], "900 K": [0.0022, 0.022, 0.22, 2.1]}, "conductivity_over_relaxation_time_by_axis_1e18_per_ohm_m_s": {"a": {"300 K": [0.0041, 0.041, 0.41, 3.6], "600 K": [0.0029, 0.029, 0.29, 2.7], "900 K": [0.0025, 0.025, 0.25, 2.4]}, "b": {"300 K": [0.0027, 0.027, 0.27, 2.7], "600 K": [0.0026, 0.026, 0.26, 2.6], "900 K": [0.0024, 0.024, 0.24, 2.3]}, "c": {"300 K": [0.0038, 0.038, 0.37, 3.0], "600 K": [0.0022, 0.022, 0.22, 2.0], "900 K": [0.0017, 0.017, 0.17, 1.6]}}, "fermi_level_below_the_valence_band_top_eV": {"300 K": [-0.17, -0.11, -0.05, 0.02], "600 K": [-0.39, -0.27, -0.15, -0.03], "900 K": [-0.63, -0.45, -0.27, -0.08]}, "conductivity_mass_in_electron_masses": {"300 K": [7.9, 7.9, 8.0, 9.1], "600 K": [11, 11, 11, 12], "900 K": [13, 13, 13, 13]}, "seebeck_mass_in_electron_masses": {"300 K": [7.4, 7.4, 7.4, 7.2], "600 K": [6.0, 6.0, 6.0, 5.7], "900 K": [5.1, 5.1, 5.1, 4.9]}, "highest_power_factor_over_relaxation_time_1e10_W_per_m_K2_s": {"300 K": 8.8, "600 K": 12, "900 K": 13}, "doping_at_that_power_factor_per_cm3": {"300 K": 9e+20, "600 K": 1e+21, "900 K": 1e+21}, "seebeck_coefficient_at_that_power_factor_microvolt_per_K": {"300 K": 174, "600 K": 221, "900 K": 251}, "gap_of_these_bands_eV": 2.74}, "ground_state": {"method": "r²SCAN+rVV10", "program": "dft", "energy_above_hull_meV_per_atom": 6, "magnetic_order": "none"}, "notes_on_the_results": {"notes": ["The holes are so heavy that they may hop rather than move in bands, which the calculation assumes.", "The bands have a gap of 2.74 eV, against a gap of 2.74 eV without spin–orbit coupling.", "Within 0.3 eV of their top, the valence bands have maxima at a point near k = (1, 1, 0.19) (2 valleys), at the zone-boundary point k = (1, 0, 0) (one valley, with one spin, 0.03 eV lower), at the zone-boundary point k = (0, 1, 0) (one valley, 0.10 eV lower), at the zone-boundary point k = (0.5, 0.5, 0.5) (4 valleys, 0.16 eV lower) and further off at other points. Here k is in the reciprocal axes of the conventional cell. Valleys with a barrier of under 15 meV between them count as one. Where the coupling parts the spins, a valley that is named for a point may lie beside it. Where two bands cross, the interpolation can make the crossing look like a valley.", "The sums count the calculated bands' states within 1.2 eV of the band edges, with BoltzTraP2's limit on the Fermi function's argument (fd._FD_XMAX) set to 60. For the second set, our script finds the mean squared velocity at each energy in bins of 0.005 meV, on up to eight randomly shifted k-meshes.", "BoltzTraP2 interpolated the bands from 563 k-points that symmetry leaves distinct, and misses further points near the edges by about 1 meV. The crystal's lattice planes lie up to 11.3 Å apart, so each k-point near a band edge was put on a line of 16 across the zone, at right angles to those planes. As a check, the sums were repeated with lines of half as many, and with a Fourier series that is smoother from one line to the next, each time with other random shifts. That changes the given tables of Seebeck coefficients and conductivities by 3% or less, with a coefficient's size taken as at least 86 μV/K and at most 500.", "The highest power factor is sought among the dopings of 10¹⁷ to 10²¹ per cm³ that give the coefficient the carriers' own sign, and leave the Fermi level within 0.5 eV of the gap. At 600 and 900 K it is still rising at one of those limits.", "The remaining notes are on the crystal's structure and ground state.", "The crystal lies 6 meV per atom above another structure of this formula, a measured one (COD 1528803) in space group I-42d."]}, "run_times": {"this_property": ["r²SCAN single point, 2 runs (18 atoms): 12 s (20 k-points) and 33 s (96 k-points) on 4 vCPUs (AMD EPYC).", "r²SCAN single point with band energies, 2 runs (18 atoms, 20 k-points): 18 s (bands at 55 k-points) and 19 s (bands at 37 k-points) on 16 vCPUs (AMD EPYC).", "r²SCAN single point with band energies (18 atoms, 20 k-points, bands at 20 k-points): 23 s on 4 vCPUs (AMD EPYC).", "r²SCAN+SOC single point with band energies, 5 runs (18 atoms, 20 k-points): from 36 s (bands at 20 k-points) to 8.0 min (bands at 223 k-points) on 16 vCPUs, summing to 15 min.", "BoltzTraP2, band interpolation and Boltzmann transport, 3 runs (18 atoms, 36 bands): from 45 s to 54 s (both of those: 563 irreducible k-points) on 4 vCPUs (Intel Xeon), summing to 2.5 min.", "BoltzTraP2, band interpolation and search for valleys (18 atoms, 36 bands, 123 irreducible k-points): 3 s on 4 vCPUs (Intel Xeon).", "Together these used 4.3 vCPU-hours."]}}